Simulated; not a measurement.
{"formula": "Sr2GaSn3", "space_group": "Cm", "property": "plasma frequency and Fermi velocity", "method": {"name": "r²SCAN", "program": "The DFT code and BoltzTraP2 26.3.1", "known_error": "In our tests on 28 metals, its plasma frequencies missed the measured ones by 13% in the median and were mostly too high, most of all in the magnets Fe and FeSn, at 1.7 and 2.6 times the measured."}, "notes": ["BoltzTraP2 interpolated the bands from 319 irreducible k-points. The sums over the Fermi surface are at 300 K, without spin–orbit coupling. The plasma frequency is Drude's, unscreened. All electrons are taken to have one mean free path λ, which isn't calculated. Correlations that make electrons heavier are left out."], "structure": {"cell": {"a": 12.574, "b": 4.517, "c": 8.755, "beta": 133.45}, "sites": [["Sr", "2a", 0, 0, 0], ["Sr", "2a", 0.4361, 0, 0.5337], ["Ga", "2a", 0.0616, 0, 0.4255], ["Sn", "2a", 0.2429, 0, 0.8615], ["Sn", "2a", 0.6966, 0, 0.4562], ["Sn", "2a", 0.7473, 0, 0.088]], "relaxed_in": "r²SCAN", "starting_structure": "a calculated one from the Alexandria database"}, "values": {"plasma_frequency_eV": 2.79, "rms_fermi_velocity_1e5_m_per_s": 5.09, "resistivity_times_mean_free_path_1e-16_ohm_m2": 34.5, "lowest_plasma_frequency_eV": 1.22, "highest_plasma_frequency_eV": 3.68, "resistivity_times_mean_free_path_along_best_axis_1e-16_ohm_m2": 20.7, "resistivity_times_mean_free_path_along_worst_axis_1e-16_ohm_m2": 133}, "ground_state": {"method": "r²SCAN", "program": "dft", "energy_above_hull_meV_per_atom": 76, "magnetic_order": "none"}, "notes_on_the_results": {"notes": ["The plasma frequency is 3.68 eV along c, 2.90 along b and 1.22 normal to the bc plane, with a root mean square of 2.79. On their own k-mesh, these sums have 0.35 states per eV and atom at the Fermi level.", "The resistivity times λ is 20.7 × 10⁻¹⁶ Ω m² at 3° from c, 32.0 along b and 133 at 3° from the normal to the bc plane, with a harmonic mean of 34.5."]}, "run_times": {"this_property": ["r²SCAN single point with band energies, 3 runs (6 atoms, 288 k-points): from 7 s (bands at 128 k-points) to 15 s (bands at 320 k-points) on 16 vCPUs (AMD EPYC), summing to 30 s.", "BoltzTraP2, band interpolation and Boltzmann transport, 2 runs (6 atoms, 4 bands): 3 s (128 irreducible k-points) and 4 s (319 irreducible k-points) on 4 vCPUs (AMD EPYC).", "Together these used 8.5 vCPU-minutes."]}}